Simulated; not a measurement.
{"film": "amorphous In–Ga–Zn oxide (In:Ga:Zn = 2:1:2)", "defect": "none", "method": "Plane-wave PAW DFT in VASP 6.6.1, with the potentials In_d, Ga_d_GW, Zn, O and H, at 450 eV, in a periodic amorphous cell of about 72 metal atoms, made self-consistent at the one k-point (¼, ¼, ¼). Each run begins with a rough one in PBEsol, which in a charged cell gives a BRMIX warning, as it starts from neutral atoms. Every run is a single point at a structure that r²SCAN relaxed in our DFT code, in a cell that a learned potential had quenched. r²SCAN and LAK are meta-GGAs, and HSE06 is a screened hybrid. A shift is a core electron's binding energy, as XPS sees it, less its element's mean in the perfect cell. An initial-state shift has no hole, and is that of the depth of r²SCAN's 1s level, for the metals too. A shift with the hole comes from the cost in total energy of taking an electron from one atom's O 1s, In 3d, Ga 2p or Zn 2p shell and out of the cell, while the valence electrons relax, without spin, and the atoms and the other core electrons are held. That cost less the 1s level's depth is set against its mean over eight O, or two atoms of that metal, drawn at random from the perfect cell, and the difference is added to the initial-state shift. So a cell's drawn atoms of one element have the same mean shift in every method, and the methods' agreement on the metals is partly by construction. The crystals were relaxed in r²SCAN in VASP, and then run likewise. In, Ga and Zn count as bonded to O within 2.65, 2.35 and 2.5 Å, and to H within 2.45, 2.2 and 2.25, and H to O within 1.3.", "film's_making": "The film is modelled by 7 cubic, periodic and stoichiometric cells of 161 atoms, with no surface and no hydrogen of their own. A learned potential cooled each from a melt, at 10 K/ps from 1,900 to 700 K, at no pressure. 1 more of this film's cells was dropped for beginning to crystallise. r²SCAN relaxed the cells to zero pressure, though a cube keeps a shear stress of about 1 GPa, and aged them: it put a vacancy (neutral, and +2) or a proton at each O, or a hydride beside each metal atom, relaxed, undid that and relaxed again, and kept any form that was over 0.04 eV lower with no O–O or metal–metal bond. A wider search can still find lower ones. A sputtered or ALD film isn't made so, and its structure may differ.", "known_errors": "An initial-state shift can have the wrong sign beside a defect: in our first 450 or so defects, r²SCAN's hole added 0.4 to 1.0 eV at a hydroxyl, and took 0.3 to 1.0 eV from a metal with trapped electrons, 0.2 ± 0.1 from a hydride's metal and 0.1 ± 0.2 from an O beside a vacancy. Beside a charged defect that was alone, with no free carriers, the shifts would be roughly 0.2 eV higher for each positive charge and lower for each negative one, which can be 100% of them, and that isn't added. The few drawn atoms leave the zero of the shifts with a hole unsure by about 0.04 eV, or 8% of a shift of 0.5 eV. In five defects' cells, a cutoff of 600 eV or four k-points moved r²SCAN's shifts by at most 0.01 eV, or 2% of their mean size. Between gases, such shifts were within about 5% of those of PySCF with all electrons, though each metal had only two or three gases. No larger cell was tried, and no second code has repeated a film.", "lab_check": "Against hydroxyls' measured O 1s shifts in eight crystalline hydroxides and oxyhydroxides, r²SCAN's were 14% (0.16 eV) off on average, mostly too small, which passes our bar of 25%. LAK's and HSE06's were 12% off. In amorphous InGaZnO₄, ZnGa₂O₄ and ZnAl₂O₄, seven separations of O 1s from a metal's line, less the same in that metal's own oxide, were 92% (0.23 eV) off in r²SCAN, which misses that bar, though the sources themselves scatter by 0.1 to 0.3 eV. The shifts of metal–metal bonds in GaSe and InSe had the right sign and were 33% too small, but are too few for a test. No shift at a vacancy or a hydride was checked.", "series": "XPS shifts: perfect cells of amorphous In–Ga–Zn oxide (In:Ga:Zn = 2:1:2)", "cell": {"name": "cell 7", "atoms": "In28 Ga14 Zn28 O91", "side_Å": 12.69, "film's_density_g/cm³": 6.03}, "atoms": [{"line": "In 3d of atom 2", "neighbours": "O at 2.15, 2.18, 2.19, 2.20, 2.22 and 2.41 Å; nearest metal In at 3.09 Å", "initial-state_shift_in_r²SCAN_eV": 0.35, "shift_with_the_hole_eV": {"r²SCAN": 0.33, "LAK": 0.35, "HSE06": 0.32}}, {"line": "In 3d of atom 23", "neighbours": "O at 2.02, 2.13, 2.14, 2.16 and 2.42 Å; nearest metal Zn at 3.17 Å", "initial-state_shift_in_r²SCAN_eV": 0.15, "shift_with_the_hole_eV": {"r²SCAN": 0.17, "LAK": 0.15, "HSE06": 0.18}}, {"line": "Ga 2p of atom 36", "neighbours": "O at 1.80, 1.83, 1.86 and 1.89 Å; nearest metal Zn at 3.06 Å", "initial-state_shift_in_r²SCAN_eV": 0.09, "shift_with_the_hole_eV": {"r²SCAN": 0.12, "LAK": 0.11, "HSE06": 0.14}}, {"line": "Ga 2p of atom 37", "neighbours": "O at 1.90, 1.91, 1.93, 1.94 and 2.04 Å; nearest metal Zn at 3.06 Å", "initial-state_shift_in_r²SCAN_eV": -0.35, "shift_with_the_hole_eV": {"r²SCAN": -0.39, "LAK": -0.37, "HSE06": -0.41}}, {"line": "Zn 2p of atom 58", "neighbours": "O at 1.95, 2.04, 2.08, 2.15 and 2.32 Å; nearest metal In at 3.05 Å", "initial-state_shift_in_r²SCAN_eV": -0.08, "shift_with_the_hole_eV": {"r²SCAN": -0.04, "LAK": -0.02, "HSE06": -0.01}}, {"line": "Zn 2p of atom 63", "neighbours": "O at 1.96, 1.98, 2.09, 2.13 and 2.17 Å; nearest metal In at 2.85 Å", "initial-state_shift_in_r²SCAN_eV": -0.29, "shift_with_the_hole_eV": {"r²SCAN": -0.34, "LAK": -0.35, "HSE06": -0.36}}, {"line": "O 1s of atom 84", "neighbours_(and_how_many_O_each_metal_has)": "Ga at 1.89 Å (4 O), Ga at 1.90 Å (5 O), In at 2.33 Å (6 O), In at 2.48 Å (6 O)", "initial-state_shift_in_r²SCAN_eV": 0.79, "shift_with_the_hole_eV": {"r²SCAN": 0.78, "LAK": 0.82, "HSE06": 0.81}}, {"line": "O 1s of atom 97", "neighbours_(and_how_many_O_each_metal_has)": "Ga at 2.04 Å (5 O), In at 2.21 Å (6 O), In at 2.27 Å (6 O), In at 2.29 Å (6 O)", "initial-state_shift_in_r²SCAN_eV": -0.32, "shift_with_the_hole_eV": {"r²SCAN": -0.56, "LAK": -0.56, "HSE06": -0.58}}, {"line": "O 1s of atom 100", "neighbours_(and_how_many_O_each_metal_has)": "Ga at 1.84 Å (4 O), Ga at 1.85 Å (4 O), Zn at 1.98 Å (4 O)", "initial-state_shift_in_r²SCAN_eV": 0.44, "shift_with_the_hole_eV": {"r²SCAN": 0.71, "LAK": 0.72, "HSE06": 0.72}}, {"line": "O 1s of atom 115", "neighbours_(and_how_many_O_each_metal_has)": "Zn at 1.97 Å (4 O), Zn at 2.09 Å (5 O), In at 2.10 Å (5 O), In at 2.18 Å (6 O)", "initial-state_shift_in_r²SCAN_eV": -0.32, "shift_with_the_hole_eV": {"r²SCAN": -0.44, "LAK": -0.47, "HSE06": -0.47}}, {"line": "O 1s of atom 133", "neighbours_(and_how_many_O_each_metal_has)": "Ga at 1.95 Å (5 O), Zn at 1.96 Å (4 O), Zn at 2.00 Å (4 O), In at 2.10 Å (4 O)", "initial-state_shift_in_r²SCAN_eV": 0.48, "shift_with_the_hole_eV": {"r²SCAN": 0.58, "LAK": 0.56, "HSE06": 0.58}}, {"line": "O 1s of atom 141", "neighbours_(and_how_many_O_each_metal_has)": "Ga at 1.87 Å (4 O), In at 2.06 Å (4 O), In at 2.09 Å (5 O)", "initial-state_shift_in_r²SCAN_eV": 0.24, "shift_with_the_hole_eV": {"r²SCAN": 0.33, "LAK": 0.34, "HSE06": 0.35}}, {"line": "O 1s of atom 154", "neighbours_(and_how_many_O_each_metal_has)": "Ga at 1.82 Å (4 O), Zn at 2.00 Å (4 O), In at 2.16 Å (5 O), In at 2.40 Å (6 O)", "initial-state_shift_in_r²SCAN_eV": 0.33, "shift_with_the_hole_eV": {"r²SCAN": 0.4, "LAK": 0.38, "HSE06": 0.4}}, {"line": "O 1s of atom 155", "neighbours_(and_how_many_O_each_metal_has)": "Zn at 1.92 Å (4 O), Zn at 2.00 Å (4 O), In at 2.05 Å (6 O)", "initial-state_shift_in_r²SCAN_eV": -0.5, "shift_with_the_hole_eV": {"r²SCAN": -0.64, "LAK": -0.65, "HSE06": -0.68}}], "initial-state_shifts_of_all_its_atoms_in_r²SCAN_eV": {"In": {"atoms": 28, "standard_deviation": 0.27, "least": -0.55, "most": 0.45, "mean_by_neighbours,_where_three_or_more_have_them": {"the 3 with 4 O": 0.18, "the 9 with 5 O": 0.04, "the 16 with 6 O": -0.06}}, "Ga": {"atoms": 14, "standard_deviation": 0.16, "least": -0.35, "most": 0.24, "mean_by_neighbours,_where_three_or_more_have_them": {"the 7 with 4 O": -0.01, "the 7 with 5 O": 0.01}}, "Zn": {"atoms": 28, "standard_deviation": 0.28, "least": -0.45, "most": 0.73, "mean_by_neighbours,_where_three_or_more_have_them": {"the 23 with 4 O": 0.03, "the 5 with 5 O": -0.15}}, "O": {"atoms": 91, "standard_deviation": 0.36, "least": -0.77, "most": 0.9, "mean_by_neighbours,_where_three_or_more_have_them": {"the 6 with In2Ga": 0.17, "the 4 with In2Ga2": 0.34, "the 9 with In2GaZn": 0.12, "the 7 with In2Zn": -0.36, "the 8 with In2Zn2": -0.27, "the 6 with In3Ga": -0.18, "the 6 with In3Zn": 0.06, "the 8 with InGaZn": -0.18, "the 12 with InGaZn2": 0.27, "the 5 with InZn2": -0.3, "the 8 with InZn3": -0.02}}}, "mean_binding_energy_of_O_1s_less_a_metal_line's,_less_the_same_in_its_crystalline_oxide_eV": {"In 3d, against In₂O₃": {"r²SCAN": 0.15, "LAK": 0.13, "HSE06": 0.12}, "Ga 2p, against β-Ga₂O₃": {"r²SCAN": -0.39, "LAK": -0.39, "HSE06": -0.38}, "Zn 2p, against ZnO": {"r²SCAN": -0.4, "LAK": -0.41, "HSE06": -0.34}}, "mean_seconds_for_one_hole_on_16_vCPUs,_with_the_last_two_starting_from_r²SCAN's_orbitals": {"the start in PBEsol": 257, "r²SCAN": 419, "LAK": 554, "HSE06": 2666}, "run_times": ["r²SCAN ground state, with core levels and field gradients, in VASP (161 atoms): 686 s on 16 vCPUs (AMD EPYC).", "single points with a core hole in r²SCAN, then LAK, then HSE06, in VASP, 14 runs (161 atoms): 2,778 to 4,993 s each on 16 vCPUs (AMD EPYC, Intel Xeon).", "LAK ground state, with core levels and field gradients, in VASP (161 atoms): 616 s on 16 vCPUs (Intel Xeon).", "HSE06 ground state, with core levels and field gradients, in VASP (161 atoms): 3,055 s on 16 vCPUs (Intel Xeon)."]}